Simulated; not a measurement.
{"formula": "Nb3In0.75Bi0.25", "space_group": "Pm-3n", "property": "random alloy", "of": {"alloy": "Nb3In1-xBix", "x": 0.25}, "method": {"name": "r²SCAN on a special quasirandom cell of 64 atoms, at 0 K and without the entropy of mixing", "program": "The DFT code, and icet 4.0 for the arrangement", "known_error": "We have no test on such alloys, and in our tests on eight alloys of two metals, the mixing energy missed the measured or fitted one by 17 meV per atom on average, and by 48 in Cu–Au."}, "notes": ["Neither end member was found to have moments, and the cell was calculated without spin.", "The cell holds only 4 Bi atoms, so it is a rough stand-in for a random alloy.", "The distances are means over each shared site's 12 nearest atoms.", "The formation energy is relative to bcc Nb, tetragonal In and rhombohedral Bi."], "structure": {"cell": {"a": 5.325}, "sites": [["Nb", "6c", 0.25, 0, 0.5], [{"In": 0.75, "Bi": 0.25}, "2a", 0, 0, 0]], "relaxed_in": "r²SCAN", "starting_structure": "one between the relaxed Nb3In and Nb3Bi, both begun in the structure of Nb3In, which is a measured one from the Crystallography Open Database"}, "values": {"mixing_energy_meV_per_atom": 3.9, "interaction_parameter_eV_per_shared_site": 0.083, "formation_energy_eV_per_atom": -0.046, "density_g_per_cm3": 9.17, "volume_Å3_per_atom": 18.87, "volume_above_vegards_law_percent": 0.4, "mean_nearest_neighbour_distances_Å": {"Nb–In": 2.97, "Nb–Bi": 3.01}}, "ground_state": {"method": "r²SCAN", "program": "dft", "energy_above_hull_meV_per_atom": 29}, "notes_on_the_results": {"notes": ["Among measured and predicted phases the hull is of Nb3In (P4/mmm) and Nb3Bi (Pm-3n), and lies 25 meV per atom below the end members in this structure, from which the mixing energy is taken.", "The mixing energy takes the end members on the cell's own k-points, and would be 3.9 meV per atom with them on their usual meshes. In our tests on small cells of metals, the k-points left errors of up to 4 meV per atom in the mixing energy.", "The structure is the supercell's average, in Nb3In's symmetry, and the atoms lie up to 0.14 Å from its sites. A learned potential took the relaxation's first steps, and DFT finished it."]}, "run_times": {"this_property": ["r²SCAN single point, 10 runs: from 5 s (8 atoms, 256 k-points, light settings) to 32 s (16 atoms, 128 k-points, spin-polarised, light settings) on 4 vCPUs (AMD EPYC), summing to 2.4 min.", "r²SCAN single point (16 atoms, 128 k-points, spin-polarised, light settings): 10 s on 16 vCPUs (AMD EPYC).", "r²SCAN relaxation, 2 runs (8 atoms, 256 k-points, spin-polarised): 17 s (5 steps) and 20 s (4 steps) on 4 vCPUs (AMD EPYC).", "r²SCAN single point with band energies, 2 runs (8 atoms, 500 k-points, bands at 68 k-points): 14 to 16 s each on 4 vCPUs (AMD EPYC).", "The learned potential PET-MAD, first guess at the structure, which DFT may not use (8 atoms): 11 s on 4 vCPUs (AMD EPYC).", "r²SCAN single point, 5 runs (8 atoms): from 6 s (256 k-points, light settings) to 9 s (9×9×9 k-mesh) on 4 vCPUs (AMD EPYC), summing to 39 s.", "r²SCAN single point, 3 runs: from 23 s (8 atoms, 768 k-points) to 5.0 min (64 atoms, 96 k-points) on 16 vCPUs (AMD EPYC), summing to 5.8 min.", "r²SCAN relaxation (8 atoms, 256 k-points, 4 steps): 10 s on 4 vCPUs (AMD EPYC).", "r²SCAN relaxation (64 atoms, 36 k-points, 5 steps): 3.2 min on 16 vCPUs (AMD EPYC).", "r²SCAN single point with band energies, 2 runs (8 atoms, 500 k-points, bands at 68 k-points): 9 to 12 s each on 4 vCPUs (AMD EPYC).", "The learned potential PET-MAD, relaxations of the shaken end members, with the choice of their supercell (64 atoms): 41 s on 4 vCPUs (AMD EPYC).", "icet and the learned potential PET-MAD, search for a special quasirandom structure, and its relaxation to start DFT from (64 atoms): 38 s on 4 vCPUs (AMD EPYC).", "r²SCAN relaxation, unconverged, 2 runs (64 atoms, 36 k-points, 6 steps): 6.0 to 6.8 min each on 16 vCPUs (AMD EPYC).", "Together these used 6.3 vCPU-hours.", "Its runs, timed or not, include those on its pure end members."]}}